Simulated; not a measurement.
{"formula": "InHS", "space_group": "C2/m", "property": "spin–orbit splittings at the band edges", "method": {"name": "r²SCAN with spin–orbit coupling", "program": "dft", "known_error": "In our tests on 11 semiconductors with no atom heavier than tellurium, r²SCAN's split-off energies were typically 5% under the measured ones (in Carrier and Wei, arXiv:cond-mat/0403409), while its gaps are usually too narrow, and its spin splittings have had only one test against measurement (Sakano et al., arXiv:1205.3005)."}, "notes": ["The bands, and so the gap, were made self-consistent with spin–orbit coupling, with no atom moved.", "The crystal has an inversion, which with time reversal keeps every level twofold, so no band's spins are split.", "Coordinates of k are in the reciprocal axes of the conventional cell.", "The remaining notes are on the crystal's structure and ground state.", "The gap in r²SCAN+rVV10 is typically 20 to 30% too narrow, by our tests."], "structure": {"cell": {"a": 6.697, "b": 3.865, "c": 10.391, "beta": 90.94}, "sites": [["In", "4i", 0.0032, 0, 0.1342], ["H", "4i", 0.0551, 0, 0.5053], ["S", "4i", 0.3271, 0, 0.7528]], "relaxed_in": "r²SCAN+rVV10", "starting_structure": "a calculated one from the Open Quantum Materials Database"}, "values": {"r²SCAN_gap_without_the_coupling_eV": 2.08, "r²SCAN_gap_with_the_coupling_eV": 2.08, "valence_top_at": "near k = (0.03, 0.08, 0)", "conduction_bottom_at": "Γ", "valence_spin_splitting_meV": 0, "valence_spin_splitting_coefficient_α_eV_Å": 0, "conduction_spin_splitting_meV": 0, "conduction_spin_splitting_coefficient_α_eV_Å": 0}, "ground_state": {"method": "r²SCAN+rVV10", "program": "dft", "energy_above_hull_meV_per_atom": 26, "magnetic_order": "none"}, "notes_on_the_results": {"notes": ["Without the coupling, neither edge is a threefold level that lies clear of the other bands, so no split-off energy is given.", "The remaining notes are on the crystal's structure and ground state.", "The crystal's relaxation began in space group P-1 with 6 atoms in the primitive cell, and ended within 0.03 Å of the higher symmetry of space group C2/m."]}, "run_times": {"this_property": ["r²SCAN single point, 2 runs (6 atoms): 7 s (72 k-points) and 17 s (300 k-points) on 4 vCPUs (Intel Xeon).", "r²SCAN single point with band energies, 2 runs (6 atoms, 72 k-points): 14 s (bands at 30 k-points) and 22 s (bands at 235 k-points) on 4 vCPUs (Intel Xeon).", "r²SCAN+SOC single point with band energies (6 atoms, 72 k-points, with a search for the band edges over many further k-points): 14 s on 16 vCPUs (Intel Xeon).", "Together these used 7.7 vCPU-minutes."]}}